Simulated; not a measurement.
{"formula": "CaNi", "space_group": "P6_3/mmc", "property": "Bader charges", "method": {"name": "r²SCAN+rVV10, with Bader's analysis of the density", "program": "our DFT code", "known_error": "In our tests on over 100 crystals, our DFT code's and VASP's mean charges of an element differed by 0.01 e in the median, and by about 0.3 e at most, in perchlorates, where our DFT code's match a calculation with all the electrons."}, "notes": ["A Bader charge is not an oxidation state: in a salt it's usually smaller, and in an alloy it also counts how the atoms share the space.", "Our own script averages the atoms' charges, and gives any maximum of the density on a bond between two like atoms of a non-metal or metalloid to those atoms.", "Electrons between the atoms, as in an electride, count as an atom's unless the density has a maximum there."], "caution": "The crystal's structure or ground state is in some doubt; see the notes after the results.", "structure": {"cell": {"a": 3.918, "c": 14.636}, "sites": [["Ca", "4f", "1/3", "2/3", 0.6209], ["Ni", "2b", 0, 0, 0.25], ["Ni", "2c", "1/3", "2/3", 0.25]], "relaxed_in": "r²SCAN+rVV10", "starting_structure": "a calculated one from the Alexandria database"}, "values": {"mean_charges_e": {"Ca": 0.98, "Ni": -0.98}, "mean_basin_volumes_Å3": {"Ca": 25.0, "Ni": 23.6}}, "ground_state": {"method": "r²SCAN+rVV10", "program": "our DFT code", "energy_above_hull_meV_per_atom": 7, "magnetic_order": "ferromagnetic", "kind_of_order_is_decided_in_this_method": false}, "notes_on_the_results": {"notes": ["The remaining notes are on the crystal's structure and ground state.", "The magnetic order is undecided, since the lowest states are too close to rank with confidence. DFT often gives a metal weak moments that the real one lacks, so this one's may not be real."]}, "run_times": {"this_property": ["Our DFT code, r²SCAN+rVV10 single point with Bader charges (8 atoms, 676 k-points, spin-polarised): 17 s on 16 vCPUs (AMD EPYC)."]}}